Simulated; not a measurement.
{"formula": "Y8CuAl3", "space_group": "P6_3mc", "property": "surface energy and work function", "of": {"face": "(1 0 -1 1)", "terminations": ["Y, with 2 Y at 1.03 Å beneath it as cut", "YAl2, with Y at 0.19 Å beneath it as cut"]}, "method": {"name": "r²SCAN on a slab", "program": "dft", "known_error": "In our r²SCAN tests, work functions were 0.2 eV too low on average and up to 0.7 (37 faces of 16 crystals), and five elements' mean surface energies within 21% of measurement; compounds' are untested."}, "notes": ["The surface stress is rough: in our test on one face of a metal, it went from 0.8 to 1.9 N/m with the mesh and the thickness.", "The slab's two sides differ, so its energy and stress are their means, and any pair of numbers is in the order of the terminations.", "The slab is bare and stoichiometric. A learned potential (PET-OMat) chose its cut and starting positions, from which r²SCAN relaxed it, with its middle held. A reconstruction may have been missed, and no other thickness was tried."], "structure": {"cell": {"a": 10.379, "c": 6.778}, "sites": [["Y", "2a", 0, 0, 0], ["Y", "2b", "1/3", "2/3", 0.1171], ["Y", "6c", 0.1717, 0.8283, 0.7655], ["Y", "6c", 0.473, 0.527, 0.4797], ["Cu", "2b", "1/3", "2/3", 0.7131], ["Al", "6c", 0.1647, 0.8353, 0.246]], "relaxed_in": "r²SCAN", "starting_structure": "a guess, made by putting other elements into another crystal's structure, and relaxing or resizing it with learned potentials", "slab": {"atoms": 48, "thickness_A": 10.8, "surface_cell": {"a": 10.38, "b": 12.4, "gamma": 65.3}}}, "values": {"mean_surface_energy_J_per_m2": 1.19, "work_function_eV": [3.28, 3.49], "mean_tensile_surface_stress_averaged_over_directions_N_per_m": 1.0, "outer_atoms_move_out_from_slab_middle_A": [{"Y": -0.2}, {"Y": -0.1, "Al": -0.19}]}, "ground_state": {"method": "r²SCAN", "program": "dft", "energy_above_hull_meV_per_atom": 3, "magnetic_order": "none"}, "notes_on_the_results": {"notes": ["The cut breaks 16.3 Y–Al (3.03 to 3.74 Å), 15.4 Y–Y (3.35 to 3.60 Å) and 1.7 Y–Cu (2.74 to 2.93 Å) bonds per nm², for the two new faces together.", "Another cut of this face gives 1.21 J/m², as the mean of its two sides."]}, "run_times": {"this_property": ["The learned potential PET-OMat, first guess at the structure, which DFT may not use (24 atoms): 6 s on 4 vCPUs (AMD EPYC).", "The learned potential PET-OMat, screening and relaxations of candidate slabs, 3 runs (at most 96 atoms): from 79 s (1 face) to 4.3 min (11 faces) on 16 vCPUs, summing to 8.0 min.", "r²SCAN relaxation in a fixed cell, 6 runs (cell with vacuum): from 52 s (48 atoms, 16 k-points, 6 steps) to 12 min (96 atoms, 12 k-points, 6 steps) on 16 vCPUs, summing to 30 min.", "r²SCAN single point, 11 runs: from 24 s (24 atoms, 360 k-points) to 5.1 min (96 atoms, 24 k-points, cell with vacuum) on 16 vCPUs, summing to 22 min.", "Together these used 16 vCPU-hours.", "These runs were for 6 cuts of its faces together."]}}